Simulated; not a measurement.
{"formula": "ScTl", "space_group": "P4/mmm", "property": "relaxed structure and formation energy", "method": {"name": "r²SCAN", "program": "our DFT code", "known_error": "On alloys and other crystals with few anions or none in our tests, it missed measured formation enthalpies by 0.05 eV per atom and volumes by 1.5% on average. Its competing phases and elements may have used any of our builds. Put on one zero, their energies agreed within 0.13 meV per atom in nine of ten, but about one magnetic run in fifty ended in another state."}, "notes": ["A learned potential took the relaxation's first steps, and DFT finished it. No distortion of lower symmetry was looked for, except any that an order of spins or orbitals brings, so the crystal may be unstable against one.", "The values with spin–orbit coupling rest on a further run, with no atom moved and the spins started along c. All the others leave it out. In our tests on six compounds, our DFT code and VASP differed by 0.01 eV per atom on average in the coupling's effect on the formation energy.", "The hull is built from a list of measured and predicted phases of these elements, in the same method. Most of those were relaxed by a learned potential and then loosely by DFT, which in a few left the potential's cell as it was.", "In our tests the cohesive energies of 22 transition metals missed by 0.4 eV per atom on average, and a compound carries its elements' errors in proportion.", "Without spin–orbit coupling, which lowers free atoms of Tl, Pb, Bi and Po, the cohesive energy is too high.", "The states at the Fermi level are averaged over about 0.1 eV.", "The formation energy is relative to hcp Sc (ferromagnetic in r²SCAN, unlike the real metal; the moments lower that metal by about 40 meV per Sc atom) and hcp Tl.", "r²SCAN can give a metal moments that are too large, or that the real one lacks, and can choose the wrong order."], "caution": "Some of these results are doubtful; see the notes after them.", "structure": {"cell": {"a": 3.266, "c": 4.298}, "sites": [["Sc", "1a", 0, 0, 0], ["Tl", "1d", 0.5, 0.5, 0.5]], "relaxed_in": "r²SCAN", "before_relaxation": {"source": "a calculated one, made by putting other elements into a structure from the Materials Project or the Crystallography Open Database and relaxing it with the learned potential PET-OMat", "space_group": "P4/mmm", "cell": {"a": 3.391, "c": 4.087}, "sites": [["Sc", "1a", 0, 0, 0], ["Tl", "1d", 0.5, 0.5, 0.5]]}}, "values": {"formation_energy_eV_per_atom": -0.353, "energy_above_hull_meV_per_atom": 0, "cohesive_energy_eV_per_atom": 3.41, "band_gap_eV": 0.0, "states_at_fermi_level_per_eV_per_atom": 0.59, "unenhanced_sommerfeld_coefficient_mJ_per_K2_per_mol_of_atoms": 1.39, "density_g_per_cm3": 9.03, "volume_Å3_per_atom": 22.93, "magnetic_order": "antiferromagnetic", "kind_of_order_is_decided_in_this_method": false, "net_moment_μB_per_formula_unit": 0.0, "formation_energy_with_spin_orbit_eV_per_atom": -0.407, "band_gap_with_spin_orbit_eV": 0.0, "states_at_fermi_level_with_spin_orbit_per_eV_per_atom": 0.58, "dimensions_of_bonding": 3, "is_polar": false, "nearest_neighbours_Å": {"Sc–Tl": 3.15}, "neighbours": {"Sc": "8 Tl at 3.15 Å and 4 Sc at 3.27 Å [cuboctahedron]", "Tl": "8 Sc at 3.15 Å and 4 Tl at 3.27 Å [cuboctahedron]"}, "lowest_mixture_of_other_formulas": [{"formula": "Sc5Tl4", "space_group": "P6_3/mcm", "share_of_atoms": 0.9, "formation_energy_eV_per_atom": -0.368, "structure_is_from": "Alexandria"}, {"formula": "Tl", "share_of_atoms": 0.1}], "energy_above_that_mixture_meV_per_atom": -23}, "notes_on_the_results": {"notes": ["Learned potentials relaxed some other structures of this formula and put them higher, and DFT didn't calculate them, so one may still be lower. The nearest are in space groups Pm-3m and Cmcm, and are estimated to lie about 25 and 40 meV per atom higher.", "The relaxed crystal is itself among the listed phases, one built by analogy with a form of ScIn.", "The magnetic order is undecided, since the lowest states are too close to rank with confidence."]}, "run_times": {"relaxation_and_ground_state": ["Our DFT code, r²SCAN single point, 14 runs: from 3 s (2 atoms, 192 k-points, spin-polarised) to 19 s (8 atoms, 384 k-points, spin-polarised, light settings) on 4 vCPUs, summing to 2.0 min.", "Our DFT code, r²SCAN relaxation, 6 runs (spin-polarised): from 17 s (4 atoms, 384 k-points, 6 steps) to 41 s (2 atoms, 4,608 k-points, 5 steps) on 4 vCPUs, summing to 3.0 min.", "Our DFT code, r²SCAN single point with band energies (4 atoms, 2,304 k-points, bands at 234 k-points, spin-polarised): 27 s on 4 vCPUs (Intel Xeon Platinum 8488C).", "Our DFT code, r²SCAN single point with density of states (4 atoms, 1,600 k-points, spin-polarised): 15 s on 4 vCPUs (AMD EPYC).", "Our DFT code, r²SCAN+SOC single point with density of states (4 atoms, 1,600 k-points): 52 s on 4 vCPUs (AMD EPYC).", "Together these used 26 vCPU-minutes."]}}